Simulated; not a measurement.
{"formula": "Sc3Cu3Ge2Si", "space_group": "P-62m", "property": "plasma frequency and Fermi velocity", "method": {"name": "r²SCAN", "program": "The DFT code and BoltzTraP2 26.3.1", "known_error": "In our tests on 28 metals, its plasma frequencies missed the measured ones by 13% in the median and were mostly too high, most of all in the magnets Fe and FeSn, at 1.7 and 2.6 times the measured."}, "notes": ["BoltzTraP2 interpolated the bands from 126 irreducible k-points. The sums over the Fermi surface are at 300 K, without spin–orbit coupling. The plasma frequency is Drude's, unscreened. All electrons are taken to have one mean free path λ, which isn't calculated. Correlations that make electrons heavier are left out."], "structure": {"cell": {"a": 6.47, "c": 3.931}, "sites": [["Sc", "3f", 0.4272, 0, 0], ["Cu", "3g", 0.7644, 0, 0.5], ["Ge", "2d", "1/3", "2/3", 0.5], ["Si", "1a", 0, 0, 0]], "relaxed_in": "r²SCAN", "starting_structure": "a calculated one from the Open Quantum Materials Database"}, "values": {"plasma_frequency_eV": 1.82, "rms_fermi_velocity_1e5_m_per_s": 3.68, "resistivity_times_mean_free_path_1e-16_ohm_m2": 56.3, "lowest_plasma_frequency_eV": 1.47, "highest_plasma_frequency_eV": 2.37, "resistivity_times_mean_free_path_along_best_axis_1e-16_ohm_m2": 35.8, "resistivity_times_mean_free_path_along_worst_axis_1e-16_ohm_m2": 79.1}, "ground_state": {"method": "r²SCAN", "program": "dft", "energy_above_hull_meV_per_atom": 0, "magnetic_order": "none"}, "notes_on_the_results": {"notes": ["The plasma frequency is 1.47 eV in the ab plane and 2.37 along c, with a root mean square of 1.82. On their own k-mesh, these sums have 0.15 states per eV and atom at the Fermi level.", "The resistivity times λ is 79.1 × 10⁻¹⁶ Ω m² in the ab plane and 35.8 along c, with a harmonic mean of 56.3."]}, "run_times": {"this_property": ["r²SCAN single point with band energies, 2 runs (9 atoms, 360 k-points): 20 s (bands at 56 k-points) and 27 s (bands at 126 k-points) on 4 vCPUs (AMD EPYC).", "r²SCAN single point with band energies (9 atoms, 360 k-points, bands at 320 k-points): 17 s on 16 vCPUs (AMD EPYC).", "BoltzTraP2, band interpolation and Boltzmann transport, 2 runs (9 atoms, 5 bands): 3 s (56 irreducible k-points) and 3 s (126 irreducible k-points) on 4 vCPUs (Intel Xeon).", "Together these used 8.1 vCPU-minutes."]}}